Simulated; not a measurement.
{"formula": "Ba8RhCu2", "space_group": "C2/m", "property": "magnetic ground state among collinear orders", "method": {"name": "r²SCAN+rVV10", "program": "dft", "known_error": "On metals with no moment on V to Ni or in an f shell in our tests, it told rightly whether a magnet has a net moment or is an antiferromagnet in 4 of 7, gave moments to 7 of 18 that have no magnetic order, and made weak magnets' moments several times too large. Its competing phases and elements may have used any of our builds. Put on one zero, their energies agreed within 0.13 meV per atom in nine of ten, but about one magnetic run in fifty ended in another state."}, "notes": ["The moments are spins alone, and a site's is that within a sphere whose radius is about 0.4 of its atom's shortest bond.", "A label such as Ba2 counts that element's sites, in the structure's order.", "The polarisation is averaged over about 0.1 eV.", "r²SCAN+rVV10 can give a metal moments that are too large, or that the real one lacks, and can choose the wrong order."], "caution": "Some of these results are doubtful; see the notes after them.", "values": {"magnetic_order": "ferromagnetic", "kind_of_order_is_decided_in_this_method": false, "net_moment_μB_per_formula_unit": 0.88, "magnetisation_T": 0.019, "site_moments_μB": {"Ba2": 0.05, "Rh": 0.06}, "spin_polarisation_at_fermi_level_percent": 1, "list_of_orders": [{"order": "parallel spins", "energy_meV_per_magnetic_atom": 0}, {"order": "no moments", "energy_meV_per_magnetic_atom": 148}]}, "structure": {"cell": {"a": 14.843, "b": 8.509, "c": 8.399, "beta": 91.19}, "sites": [["Ba", "4i", 0.1956, 0, 0.8898], ["Ba", "4i", 0.2846, 0, 0.4072], ["Ba", "8j", 0.0358, 0.2451, 0.2467], ["Rh", "2a", 0, 0, 0], ["Cu", "4i", 0.0792, 0, 0.5399]], "relaxed_in": "r²SCAN+rVV10", "starting_structure": "a calculated one from the Alexandria database"}, "ground_state": {"method": "r²SCAN+rVV10", "program": "dft", "energy_above_hull_meV_per_atom": 60}, "notes_on_the_results": {"notes": ["By their coarse meshes of k-points, the list's energies can be several meV off.", "The magnetic order is undecided, since no order with opposed spins was tried. The values are for parallel spins.", "This is the lowest state found from two collinear starts. The list's distances and energies, per Rh, are from rougher runs with fewer k-points, on the structure relaxed from parallel spins. With the two compared states relaxed and with the full k-points, the best other state lies 146 meV per Rh higher. Most of the moment lies outside the spheres of the atoms that count as magnetic, so these energies aren't couplings between those atoms' spins."]}}